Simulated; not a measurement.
{"formula": "Nb2CAs", "space_group": "P6_3/mmc", "property": "sound speeds, the Debye temperature, and rough estimates of the thermal conductivity", "method": {"name": "Christoffel's equation for sound, starting from the crystal as relaxed in r²SCAN+D3", "program": "dft", "run_in": "r²SCAN+D3", "by_quantity": ["Debye temperature, longitudinal speed of sound, transverse speed of sound: r²SCAN+D3, from the elastic constants"], "in_general": "The elastic constants, from strained cells in the ground state's own method, give the speeds and the Debye temperature. Cahill's model gives the conductivity of a glass, and Slack's formula a rough one for the crystal, with no scattering calculated and the anharmonicity guessed from Poisson's ratio. In our test on 51 measured crystals, with r²SCAN's elastic constants, Slack's was typically off by a factor of 2.6, either way. The ground state's own program gives the stresses. Our own scripts fit the elastic constants to them, and apply the published formulas."}, "values": {"longitudinal_sound_speed_of_a_polycrystal_in_km/s": 7.1, "shear_sound_speed_of_a_polycrystal_in_km/s": 4.11, "Debye_mean_of_the_sound_speeds_in_km/s": 4.53, "highest_sound_speed_in_any_direction_in_km/s": 7.51, "lowest_sound_speed_in_any_direction_in_km/s": 3.58, "acoustic_impedance_of_a_polycrystal_in_MRayl": 56.7, "Debye_temperature_from_the_elastic_constants_in_K": 557, "least_lattice_thermal_conductivity_at_300_K_by_Cahill's_model_in_W/(m_K)": 1.19, "lattice_thermal_conductivity_at_300_K_by_Slack's_formula_in_W/(m_K)": null}, "structure": {"cell": {"a": 3.326, "c": 11.841}, "sites": [["Nb", "4f", "1/3", "2/3", 0.5946], ["C", "2a", 0, 0, 0], ["As", "2c", "1/3", "2/3", 0.25]], "relaxed_in": "r²SCAN+D3", "starting_structure": "a calculated one from the Materials Project"}, "notes_on_the_results": {"notes": ["Sound, from the elastic constants by the DFT code's r²SCAN+D3: in a polycrystal 7.10 km/s lengthwise and 4.11 in shear, from a bulk modulus of 223 GPa, a shear modulus of 135 GPa and a density of 7.99 g/cm³. Its acoustic impedance is 56.7 MRayl.", "The three waves' speeds in km/s are 6.72, 4.75 and 3.86 along a; 6.93, 4.75 and 4.75 along c. Over all directions they range from 3.58 to 7.51.", "Debye temperature: 557 K, from a mean speed of 4.53 km/s, which is over the single crystal's directions and weights the slowest waves most.", "Cahill's model gives 1.19 W/(m K) at 300 K for the conductivity that its lattice would have as a glass, which is roughly the least that it could have.", "In r²SCAN+D3 it is a metal, whose electrons carry and scatter heat, so Slack's estimate is left out."]}, "run_times": {"this_calculation": ["r²SCAN+D3 relaxation in a fixed cell for the elastic constants, 4 runs (8 atoms, 2,400 k-points): from 23 s (3 steps) to 2.0 min (4 steps) on 16 vCPUs, summing to 4.1 min."]}}